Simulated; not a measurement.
{"material": "amorphous Zr₀.₈Dy₀.₂O₁.₉ on GaN", "family": "amorphous insulators on GaN and silicon carbide", "design": {"channel": "GaN", "host": "Zr", "guest": "Dy", "share": 0.2, "nitrogen": 0}, "what": "one cell of amorphous Zr₀.₈Dy₀.₂O₁.₉", "formula": "Dy6Zr24O57", "method": "Quenched from the melt with the learned potential PET-MAD, which also gave the vibrations, and relaxed with its cell in r²SCAN (our DFT code). The gap with vibrations is from one snapshot, so its difference from the gap at rest is noisy. A gap is at Γ. It passes over one filled level for every 20 anions, and up to as many empty ones that are spread over fewer than ten atoms. The optical permittivity is from r²SCAN in VASP.", "check_against_measurements": {"summary": "Barriers for holes were compared with 18 photoemission values from three groups, mostly of simple oxides on GaN. A change of insulator within one group's values was 0.63 eV off, against 1.03 eV for predicting no change, but among the metal oxides alone it was hardly better than predicting no change. Barriers for electrons failed the same check (1.6 eV off, no better than no change), and oxynitrides, the interface's own dipole and the other properties are unchecked.", "properties": {"barrier for holes": {"bar": "missed, with an error in a change of 0.63 eV, where 0.5 was allowed and predicting no change gives 1.03", "least_change_taken_as_resolved": "0.65 eV"}}, "failed": {"barrier for electrons": "an error in a change of 1.63 eV, against a bar of 0.50 and 1.60 for predicting no change"}}, "known_limit": "Against 12 measured cases on GaN and SiC, ten of this method's conduction edges were within about 0.8 eV, as often high as low. MgO's was about 3 eV too low, and that of an oxide of Al and Ti 1.5 eV too high. So a change in the barrier for electrons between insulators was no better than predicting none. Where our DFT code holds a lanthanide's 4f shell in the core, it uses pslibrary's PAW files with an added f projector. That projector was set by agreement with VASP, so a repeat in VASP isn't wholly independent.", "caveats": ["The learned potential treated Dy as Y. DFT has Dy with its 4f shell in the core, so the edges leave out any 4f levels.", "By our own rule, a cell is partly crystallised if its cations' strongest Bragg peak is over half a perfect crystal's. Glassy ones have 0.15 to 0.4 of it, and some lie between.", "The hybrid's gaps of these glasses can miss those of real films by about 2 eV either way. Silica's is 9.9 eV against a measured 8.9 (Afanas'ev and Stesmans, 2000), and MgO's barriers on GaN are 2.3 eV for holes and 0.1 for electrons, against a measured 1.2 and 2.8 (Supardan and colleagues, 2019)."], "quench_ps": 13.8, "partly_crystallised": false, "density_g_cm3": 5.861, "optical_permittivity_zz": 4.332, "gap_ev": {"r2scan": 4.434, "hse06": 5.523, "dielectric_dependent_pbe0": 6.106, "dielectric_dependent_pbe0_with_vibrations": 5.703}, "cations": {"Dy": {"anions_around": 6.667, "median_bond_angstrom": 2.311}, "Zr": {"anions_around": 6.25, "median_bond_angstrom": 2.121}}, "largest_force_left_ev_angstrom": 0.02, "structure_from_learned_potential": {"lattice_angstrom": [[10.445, 0.0, 0.0], [0.0, 10.445, 0.0], [0.0, 0.0, 10.445]], "sites_fractional": [["Dy", 0.6312, 0.7192, 0.6595], ["O", 0.2167, 0.7738, 0.6585], ["O", 0.6041, 0.1278, 0.4772], ["Zr", 0.6767, 0.3301, 0.1512], ["O", 0.8729, 0.6428, 0.3384], ["O", 0.8577, 0.3005, 0.8479], ["O", 0.5358, 0.3745, 0.0072], ["O", 0.1216, 0.7665, 0.9005], ["Zr", 0.4647, 0.5677, 0.0165], ["O", 0.8731, 0.8851, 0.2842], ["O", 0.8485, 0.2299, 0.1536], ["Zr", 0.5196, 0.4972, 0.3947], ["Zr", 0.1931, 0.1246, 0.0184], ["O", 0.9479, 0.9461, 0.7402], ["Zr", 0.2615, 0.5704, 0.5601], ["O", 0.1806, 0.7556, 0.1884], ["O", 0.8115, 0.9715, 0.0135], ["Zr", 0.9012, 0.0431, 0.1696], ["Zr", 0.8809, 0.9736, 0.5465], ["O", 0.9909, 0.1335, 0.9811], ["Zr", 0.0291, 0.7527, 0.7258], ["Dy", 0.4069, 0.7719, 0.2374], ["O", 0.2885, 0.2064, 0.3226], ["O", 0.1152, 0.1597, 0.5754], ["O", 0.4286, 0.7641, 0.0104], ["Zr", 0.2197, 0.4413, 0.8652], ["O", 0.3111, 0.3831, 0.6716], ["O", 0.6032, 0.6723, 0.3562], ["O", 0.4242, 0.5551, 0.21], ["Dy", 0.4733, 0.1214, 0.2846], ["O", 0.9563, 0.7943, 0.5497], ["O", 0.3674, 0.1048, 0.0921], ["Dy", 0.2376, 0.4116, 0.2377], ["O", 0.6405, 0.5348, 0.803], ["O", 0.6081, 0.8779, 0.1755], ["Zr", 0.3145, 0.8935, 0.5188], ["O", 0.8041, 0.1378, 0.6424], ["Zr", 0.86, 0.0912, 0.8398], ["O", 0.3061, 0.7198, 0.4288], ["O", 0.8924, 0.1135, 0.3982], ["O", 0.4659, 0.9904, 0.8902], ["Zr", 0.9602, 0.3339, 0.0248], ["Zr", 0.9543, 0.4268, 0.728], ["O", 0.1408, 0.9449, 0.4432], ["O", 0.0186, 0.5003, 0.9262], ["Zr", 0.5693, 0.0461, 0.6568], ["O", 0.8957, 0.3889, 0.5516], ["O", 0.6832, 0.776, 0.8598], ["Zr", 0.1225, 0.1419, 0.3825], ["O", 0.0986, 0.569, 0.4494], ["O", 0.3158, 0.261, 0.8955], ["O", 0.7073, 0.9056, 0.5869], ["O", 0.1214, 0.5488, 0.7093], ["O", 0.6163, 0.3909, 0.5449], ["O", 0.8891, 0.707, 0.0674], ["O", 0.0962, 0.3049, 0.7865], ["O", 0.6707, 0.0632, 0.8438], ["Zr", 0.7441, 0.7373, 0.231], ["Dy", 0.0578, 0.7644, 0.3629], ["O", 0.1519, 0.3076, 0.0636], ["O", 0.8796, 0.6219, 0.7539], ["Zr", 0.2478, 0.1877, 0.7028], ["Zr", 0.5103, 0.424, 0.7107], ["O", 0.5221, 0.2299, 0.7478], ["O", 0.0373, 0.503, 0.1851], ["Zr", 0.0842, 0.6546, 0.0608], ["Zr", 0.7515, 0.2551, 0.4848], ["O", 0.5353, 0.331, 0.2856], ["O", 0.2551, 0.5367, 0.0353], ["Zr", 0.7804, 0.6076, 0.9357], ["O", 0.6436, 0.6358, 0.0801], ["O", 0.6116, 0.1506, 0.104], ["O", 0.77, 0.3828, 0.33], ["O", 0.7964, 0.4463, 0.0479], ["O", 0.3725, 0.07, 0.6069], ["Zr", 0.9482, 0.468, 0.3651], ["O", 0.4117, 0.9393, 0.3619], ["O", 0.2132, 0.0388, 0.8425], ["O", 0.3872, 0.5461, 0.8326], ["Zr", 0.4928, 0.1827, 0.9466], ["Zr", 0.6208, 0.9074, 0.982], ["Dy", 0.32, 0.8459, 0.8431], ["O", 0.4738, 0.5834, 0.5857], ["O", 0.0916, 0.0552, 0.1913], ["O", 0.4716, 0.8568, 0.6651], ["O", 0.0667, 0.3185, 0.338], ["O", 0.3348, 0.4546, 0.4236]]}, "structure_after_r2scan": {"lattice_angstrom": [[10.747, -0.246, -0.19], [-0.246, 10.406, 0.305], [-0.19, 0.305, 10.345]], "sites_fractional": [["Dy", 0.6229, 0.7209, 0.6392], ["O", 0.2194, 0.7771, 0.6505], ["O", 0.5927, 0.1468, 0.4899], ["Zr", 0.6808, 0.3459, 0.1515], ["O", 0.8798, 0.6304, 0.3036], ["O", 0.8651, 0.2966, 0.8471], ["O", 0.5334, 0.3847, 0.0015], ["O", 0.142, 0.7572, 0.8899], ["Zr", 0.462, 0.5737, 0.0286], ["O", 0.8578, 0.8694, 0.2672], ["O", 0.8397, 0.2273, 0.151], ["Zr", 0.5011, 0.5132, 0.4014], ["Zr", 0.1863, 0.1148, 0.0329], ["O", 0.9438, 0.9397, 0.7474], ["Zr", 0.2585, 0.5721, 0.5561], ["O", 0.1743, 0.7543, 0.1824], ["O", 0.797, 0.9778, 0.0147], ["Zr", 0.896, 0.042, 0.1708], ["Zr", 0.8741, 0.981, 0.5523], ["O", 0.9877, 0.1278, 0.989], ["Zr", 0.0349, 0.7562, 0.7205], ["Dy", 0.3838, 0.8025, 0.221], ["O", 0.2794, 0.2078, 0.3107], ["O", 0.1083, 0.1294, 0.5787], ["O", 0.4326, 0.7666, 0.9966], ["Zr", 0.224, 0.4338, 0.8693], ["O", 0.3084, 0.3772, 0.6784], ["O", 0.632, 0.6701, 0.4117], ["O", 0.4358, 0.5978, 0.2232], ["Dy", 0.466, 0.1446, 0.2966], ["O", 0.9619, 0.8108, 0.5408], ["O", 0.3608, 0.0761, 0.1018], ["Dy", 0.2261, 0.4074, 0.2406], ["O", 0.6513, 0.5394, 0.7813], ["O", 0.6016, 0.8589, 0.1678], ["Zr", 0.326, 0.8906, 0.5129], ["O", 0.8241, 0.1526, 0.6329], ["Zr", 0.8642, 0.0878, 0.8361], ["O", 0.3259, 0.7207, 0.4253], ["O", 0.9191, 0.0805, 0.3812], ["O", 0.4748, 0.0041, 0.8879], ["Zr", 0.961, 0.3297, 0.0298], ["Zr", 0.9619, 0.4298, 0.7311], ["O", 0.1679, 0.9393, 0.4242], ["O", 0.0423, 0.4871, 0.9214], ["Zr", 0.5588, 0.0472, 0.665], ["O", 0.8892, 0.4119, 0.5531], ["O", 0.6726, 0.7686, 0.8595], ["Zr", 0.1166, 0.1299, 0.3842], ["O", 0.0982, 0.5848, 0.4367], ["O", 0.3114, 0.2557, 0.9081], ["O", 0.7016, 0.9166, 0.5787], ["O", 0.1272, 0.5468, 0.7031], ["O", 0.6039, 0.4039, 0.5539], ["O", 0.9134, 0.7078, 0.0229], ["O", 0.0972, 0.2966, 0.7802], ["O", 0.6842, 0.0373, 0.8159], ["Zr", 0.7233, 0.7265, 0.2502], ["Dy", 0.0419, 0.7812, 0.3458], ["O", 0.1502, 0.2964, 0.0686], ["O", 0.8941, 0.6201, 0.7577], ["Zr", 0.2343, 0.182, 0.7078], ["Zr", 0.5053, 0.4267, 0.7287], ["O", 0.5288, 0.2321, 0.7664], ["O", 0.034, 0.4838, 0.1735], ["Zr", 0.0856, 0.6475, 0.0502], ["Zr", 0.7316, 0.2866, 0.5058], ["O", 0.5385, 0.3619, 0.2872], ["O", 0.2665, 0.5266, 0.046], ["Zr", 0.7766, 0.6137, 0.9264], ["O", 0.6549, 0.6127, 0.0946], ["O", 0.5969, 0.1689, 0.1238], ["O", 0.7799, 0.3661, 0.3326], ["O", 0.8036, 0.4434, 0.0306], ["O", 0.3604, 0.0625, 0.627], ["Zr", 0.956, 0.4657, 0.3646], ["O", 0.4318, 0.9481, 0.3632], ["O", 0.2068, 0.0351, 0.8567], ["O", 0.3911, 0.5419, 0.841], ["Zr", 0.4783, 0.1852, 0.9628], ["Zr", 0.6193, 0.9003, 0.9724], ["Dy", 0.3213, 0.8598, 0.8321], ["O", 0.4601, 0.5823, 0.5927], ["O", 0.0848, 0.0373, 0.1969], ["O", 0.4744, 0.8565, 0.6679], ["O", 0.0711, 0.3172, 0.3578], ["O", 0.3227, 0.4549, 0.4247]]}, "run_times": ["r²SCAN and HSE06 on the channel's crystal in our DFT code (4 atoms): 11 s on 16 vCPUs (Intel Xeon).", "melt, quench and vibrations of the glass with PET-MAD, 6 runs (87 atoms): 857 to 2,019 s each on 4 vCPUs (AMD EPYC, Intel Xeon).", "r²SCAN relaxation of the glass in our DFT code, 6 runs (87 atoms): 115 to 360 s each on 16 vCPUs (AMD EPYC, Intel Xeon).", "levels of the glass in our DFT code, once with HSE06 and twice with dielectric-dependent PBE0, 6 runs (87 atoms): 137 to 393 s each on 16 vCPUs (AMD EPYC, Intel Xeon).", "melt and quench of the insulator on the channel with PET-MAD, 10 runs (293 atoms): 800 to 1,770 s each on 16 vCPUs (AMD EPYC, Intel Xeon).", "r²SCAN relaxation of the stack in our DFT code, 10 runs (383 atoms): 361 to 1,675 s each on 16 vCPUs (AMD EPYC, Intel Xeon)."]}